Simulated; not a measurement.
{"formula": "Al4V2O9", "space_group": "P-3c1", "property": "surface energy and band edges", "of": {"face": "(1 0 -1 0)", "termination": "O, with Al2O2 at 0.18 Å beneath it as cut"}, "method": {"name": "r²SCAN+U (U = 1 eV on V) on a slab", "program": "dft"}, "notes": ["The cut breaks 24.8 Al–O (1.86 to 1.99 Å) bonds per nm², for the two new faces together.", "In the slab, the orbitals that have a U started from the crystal's own filling. The free atoms were slightly shaken. The outer ions' other fillings weren't searched, and one may lie lower.", "The slab is bare and stoichiometric. A learned potential (PET-OMat) chose its cut and starting positions, from which r²SCAN+U relaxed it.", "The remaining notes are on the crystal's structure and ground state.", "In our tests on oxides, the gap in r²SCAN with a U missed measured ones by 0.5 eV on average, and was about as often too wide as too narrow.", "r²SCAN+U can choose the wrong magnetic order, or give one to a crystal that really has none."], "caution": "Some of these results are doubtful; see the notes after them.", "values": {"surface_energy_J_per_m2": null, "ionisation_energy_eV": null, "electron_affinity_eV": null}, "structure": {"cell": {"a": 4.873, "c": 13.247}, "sites": [["Al", "4d", "1/3", "2/3", 0.018], ["Al", "4d", "1/3", "2/3", 0.3158], ["V", "4c", 0, 0, 0.1458], ["O", "6f", 0.3191, 0, 0.25], ["O", "12g", 0.027, 0.3766, 0.9185]], "relaxed_in": "r²SCAN+U (U = 1 eV on V)", "starting_structure": "a calculated one from the Alexandria database", "slab": {"atoms": 120, "thickness_A": 16.9, "surface_cell": {"a": 4.87, "b": 13.25, "gamma": 90.0}}}, "ground_state": {"method": "r²SCAN+U", "program": "dft", "energy_above_hull_meV_per_atom": 36, "magnetic_order": "antiferromagnetic"}, "notes_on_the_results": {"notes": ["The slab, or the cell that it's set against, may not have kept the crystal's state of spins and orbitals. So its figures are unreliable, and none is given as a value."], "on_the_method": {"known_error": "None applies, since it gives no value."}}, "run_times": {"this_property": ["The learned potential PET-OMat, first guess at the structure, which DFT may not use (60 atoms): 8 s on 4 vCPUs (Intel Xeon).", "The learned potential PET-OMat, screening and relaxations of candidate slabs, 6 runs: from 9 s (at most 96 atoms) to 7.3 min (at most 200 atoms, 8 faces) on 16 vCPUs, summing to 16 min.", "r²SCAN+U single point, 13 runs (spin-polarised): from 20 s (60 atoms, 30 k-points) to 11 min (120 atoms, 15 k-points, cell with vacuum) on 16 vCPUs (AMD EPYC), summing to 30 min.", "r²SCAN+U single point (120 atoms, 84 k-points, spin-polarised, cell with vacuum): 28 min on 32 vCPUs (AMD EPYC).", "r²SCAN+U relaxation in a fixed cell, 8 runs (spin-polarised): from 2.0 min (60 atoms, 30 k-points, 6 steps) to 28 min (180 atoms, 4 k-points, cell with vacuum, 22 steps) on 16 vCPUs (AMD EPYC), summing to 67 min.", "r²SCAN+U single point with band energies, 2 runs (spin-polarised): 13 s (60 atoms, 18 k-points, bands at 1 k-point) and 5.6 min (120 atoms, 15 k-points, bands at 29 k-points, cell with vacuum) on 16 vCPUs (AMD EPYC).", "HSE06 single point with band energies (60 atoms, 18 k-points, bands at 2 k-points, spin-polarised): 78 s on 32 vCPUs (AMD EPYC).", "HSE06 single point (60 atoms, 6 k-points, spin-polarised, cell with vacuum): 65 min on 16 vCPUs (AMD EPYC).", "Together these used 65 vCPU-hours.", "These runs were for 4 cuts of its faces together."]}}